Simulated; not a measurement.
{"property": "core-level binding energies and their shifts (XPS)", "surface": "bare RuAl(110)", "species": "SiMe3(OMe) (methoxytrimethylsilane), adsorbed whole. Its O is bonded to 1 Ru of the surface.", "structure_from": "r²SCAN+rVV10 in our DFT code relaxed it, after a search with a learned potential. It's the lowest structure found in which the adsorbate stays whole, but the search also met a lower product of a reaction. In that functional it lies at -1.04 eV from the clean slab and the free adsorbate.", "series": ["Core levels after adsorption of trimethylsilyl compounds, Me3SiX, on bare RuAl(110), changing the group X", "Core levels after adsorption of SiMe3(OMe) on bare silicides and aluminides, changing the compound"], "slab": "The slab was cut from the bulk crystal, with 4 atomic layers. The lowest 2 are held at the bulk's places. Here its cell has 32 Ru, 32 Al, Si, 4 C, 12 H and O in all, on 1.00 nm², which makes 1.00 of the added species per nm².", "definition": "A binding energy is the energy that takes one electron out of that atom's core shell, with the other electrons relaxed and the nuclei held, as in the main line of an X-ray photoelectron spectrum (XPS). It counts from the Fermi level. For a shift from a gas, the clean face's work function is added. A shift is this line less the other, so that a positive one is a higher binding energy. Its initial-state part is the change in the depth of the shell's Kohn–Sham level without a hole, and its final-state part is the rest, which is negative where the hole is better screened. Satellites, multiplets and vibrations are left out.", "method": "Plane-wave PAW DFT in VASP 6.6.1, in r²SCAN, RPBE and PBEsol, all on that one structure, with a cutoff of 450 eV, real-space projectors, Gaussian smearing of 0.15 eV, a Γ-centred 3×3 mesh, and the Coulomb kernel cut off across the vacuum. The PAW files are Ru, Al_GW, Si_GW, C, H and O. Each energy is the difference of two self-consistent total energies, with and without the hole (ΔSCF). The hole is spherical and has no spin, and the rest of the core is frozen. The runs have no spin. The electron goes to the Fermi level. Our own classical correction, for a charge and its mirror image with the calculated dipole, takes out the repulsion of the hole's periodic images. Charges are Bader's, from critic2, and count the hole's own. They're only a rough guide to a shift, since a hole makes its atom's basin swell, and the border between two atoms of one element moves easily. So a species' gain of Bader electrons overstates what the hole draws from the slab, most of all where its atom is bonded to the surface. A bond here is a distance within about 0.4 Å of the sum of two covalent radii.", "scale": "The calculation gives only differences, so each functional is made to match one measured line of each element, which no shift depends on: Si 2p3/2 at 107.1 eV in SiH4 gas (our estimate from the 107.3 eV that Ozaki et al., 2016 give for Si 2p, which we take for the doublet's centre); O 1s at 539.9 eV in H2O gas (as given by Ozaki et al., 2016); C 1s at 290.84 eV in CH4 gas (as given by Wang and Chong, 2025); Ru 3d5/2 at 280 eV from the Fermi level in ruthenium (as given by the X-Ray Data Booklet); Al 2p3/2 at 72.7 eV from the Fermi level in aluminium (as given by Preobrajenski et al., 2021).", "known_errors": "Our lab check was on faces of metals, clean and with atoms or small molecules. r²SCAN missed 19 measured shifts of the substrate's own top atoms by 0.07 eV on average, or 20% of their mean size (RPBE by 0.06 eV and PBEsol by 0.06 eV), and by 0.1 at most, and had the right sign in 15 of the 15 of 0.2 eV or more. It missed 34 binding energies by 0.20 eV on average, or 0.05% (RPBE by 0.26 eV and PBEsol by 0.27 eV), and by 0.7 at most. In a change of those from one species or surface to another it missed by 0.29 eV, or 23% of the changes' mean size. That met our own marks. It had no case like this one, with such a species on this sort of substrate, so these values' errors may be larger. The scale of Ru and Al is set in a metallic crystal, and carries over to other materials less well. On such scales r²SCAN's binding energies of gases were off from measurements by -0.1 to +0.1 eV for Sn, -1.2 to -0.3 eV for Ti, -1.1 to -0.3 eV for Cr, +0.3 to +0.4 eV for Fe and +0.2 to +0.9 eV for Co (at most 0.3%), and no other element was tested. A distance between such a line and another element's has that error too, and shifts between like compounds should be surer. On the molecules by which we chose the PAW files, r²SCAN's shifts differed on average from those of all-electron PySCF, whose whole core relaxes, by 0.18 eV for Si (7%; 6 molecules; 0.11 eV in the final-state part alone), 0.03 eV for O (2%; 8 molecules; 0.05 eV in the final-state part alone), 0.05 eV for C (1%; 10 molecules; 0.03 eV in the final-state part alone), 0.34 eV for Ru (5%; 3 molecules; 0.07 eV in the final-state part alone) and 0.15 eV for Al (6%; 6 molecules; 0.09 eV in the final-state part alone). In tests on Al, Cu or Ru, a line moved by 0.02 eV on average and 0.07 at most with the holes twice as far apart, at the same coverage (6 holes, in PBEsol); by 0.01 eV on average and 0.02 at most with a finer k-mesh (6 holes, in PBEsol); by 0.04 eV on average and 0.14 at most with a cutoff of 600 eV and exact projectors (6 holes, in r²SCAN). At the top of a tall species the holes' distance moved one by 0.11 eV. No thicker slab of a metal was tested. No shift of a surface species from a free molecule was checked against measurements, and such a one also has the error of the face's vacuum level. The lines are for this coverage, and include the field of the species in the other cells. In three PBEsol tests outside metals, a quarter of the coverage moved a line by 0.14 to 0.37 eV, or 14 to 27% of the species' change to the vacuum level. A line also depends on its structure: bonds 0.02 Å shorter moved one molecule's Hf 4f by 0.22 eV.", "substrate": {"about": "Its own lines are of a hole in a supercell of 128 atoms of the bulk crystal, at the slab's calculated lattice. The scales' crystals have lattices of their own, so even a pure metal's line can differ a little from the one that sets its scale.", "binding_energy_eV": {"Ru 3d5/2": {"r²SCAN": 278.67, "RPBE": 278.71, "PBEsol": 278.68}, "Al 2p3/2": {"r²SCAN": 71.62, "RPBE": 71.71, "PBEsol": 71.67}}, "clean_face's_work_function_eV": {"r²SCAN": 4.75, "RPBE": 4.58, "PBEsol": 4.8}, "work_function_with_the_species_in_r²SCAN_eV": 3.56}, "lines": [{"line": "Si 2p3/2", "atom": "Si1", "which_is": "Si in SiMe3(OMe), bonded to O and 3 C", "atoms_like_it_with_itself": 1, "bond_lengths_ang": {"O": [1.7], "C": [1.86, 1.86, 1.87]}, "height_over_the_clean_face's_outermost_heavy_atom_ang": 3.6, "doubt": "With a hole in every cell the work function is under 2 eV, so the species probably draws too many electrons. In one such test, putting the holes twice as far apart cut those by 30%, and the line by 0.11 eV.", "binding_energy_eV": {"r²SCAN": 101.5, "RPBE": 101.45, "PBEsol": 101.39}, "shifts": [{"from": "free SiMe3(OMe)'s Si bonded to O and 3 C", "eV": {"r²SCAN": -0.07, "RPBE": -0.2, "PBEsol": -0.12}, "initial-state_part_in_r²SCAN_eV": 1.62, "final-state_part_in_r²SCAN_eV": -1.69}], "in_r²SCAN": {"bader_charge_without_and_with_the_hole_e": [2.89, 2.18], "species'_gain_of_bader_electrons_with_the_hole": 0.37, "correction_for_the_hole's_images_already_included_eV": -0.15}}, {"line": "O 1s", "atom": "O2", "which_is": "O in SiMe3(OMe), bonded to C and Si, and to Ru of the surface", "atoms_like_it_with_itself": 1, "bond_lengths_ang": {"C": [1.43], "Si": [1.7], "surface Ru": [2.34]}, "height_over_the_clean_face's_outermost_heavy_atom_ang": 2.4, "binding_energy_eV": {"r²SCAN": 532.67, "RPBE": 532.62, "PBEsol": 532.72}, "shifts": [{"from": "free SiMe3(OMe)'s O bonded to C and Si", "eV": {"r²SCAN": -0.17, "RPBE": -0.3, "PBEsol": -0.16}, "initial-state_part_in_r²SCAN_eV": 2.25, "final-state_part_in_r²SCAN_eV": -2.42}], "in_r²SCAN": {"bader_charge_without_and_with_the_hole_e": [-1.36, -0.82], "species'_gain_of_bader_electrons_with_the_hole": 0.34, "correction_for_the_hole's_images_already_included_eV": -0.07}}, {"line": "C 1s", "atom": "C3", "which_is": "C in SiMe3(OMe), bonded to 3 H and Si", "atoms_like_it_with_itself": 3, "bond_lengths_ang": {"H": [1.09, 1.09, 1.09], "Si": [1.87]}, "height_over_the_clean_face's_outermost_heavy_atom_ang": 5.1, "doubt": "With a hole in every cell the work function is under 2 eV, so the species probably draws too many electrons. In one such test, putting the holes twice as far apart cut those by 30%, and the line by 0.11 eV. The hole draws much of an electron from the slab, although it lies over 4 Å above the surface. That state may be weak in a spectrum, whose main line would then lie higher.", "binding_energy_eV": {"r²SCAN": 285.3, "RPBE": 285.21, "PBEsol": 285.22}, "shifts": [{"from": "free SiMe3(OMe)'s C bonded to 3 H and Si", "eV": {"r²SCAN": 0.24, "RPBE": 0.02, "PBEsol": 0.15}, "initial-state_part_in_r²SCAN_eV": 1.37, "final-state_part_in_r²SCAN_eV": -1.13}], "in_r²SCAN": {"bader_charge_without_and_with_the_hole_e": [-0.74, -1.42], "species'_gain_of_bader_electrons_with_the_hole": 0.53, "range_of_the_like_atoms'_initial-state_shifts_from_this_one_eV": [-0.16, 0.18], "correction_for_the_hole's_images_already_included_eV": -0.15}}, {"line": "C 1s", "atom": "C4", "which_is": "C in SiMe3(OMe), bonded to 3 H and O", "atoms_like_it_with_itself": 1, "bond_lengths_ang": {"H": [1.09, 1.09, 1.1], "O": [1.43]}, "height_over_the_clean_face's_outermost_heavy_atom_ang": 3.0, "binding_energy_eV": {"r²SCAN": 286.36, "RPBE": 286.28, "PBEsol": 286.22}, "shifts": [{"from": "free SiMe3(OMe)'s C bonded to 3 H and O", "eV": {"r²SCAN": -1.03, "RPBE": -1.16, "PBEsol": -1.06}, "initial-state_part_in_r²SCAN_eV": 1.5, "final-state_part_in_r²SCAN_eV": -2.53}], "in_r²SCAN": {"bader_charge_without_and_with_the_hole_e": [0.47, -0.6], "species'_gain_of_bader_electrons_with_the_hole": 0.4, "correction_for_the_hole's_images_already_included_eV": -0.06}}, {"line": "Ru 3d5/2", "atom": "Ru5", "which_is": "surface Ru bonded to 6 Al and 4 Ru, and to O of the species", "atoms_like_it_with_itself": 1, "bond_lengths_ang": {"Al": [2.59, 2.59, 2.59, 2.59, 2.62, 2.64], "Ru": [2.95, 3.01, 3.05, 3.05], "species O": [2.34]}, "height_over_the_clean_face's_outermost_heavy_atom_ang": 0.1, "binding_energy_eV": {"r²SCAN": 278.75, "RPBE": 278.76, "PBEsol": 278.77}, "shifts": [{"from": "the substrate's own line", "eV": {"r²SCAN": 0.08, "RPBE": 0.06, "PBEsol": 0.09}, "initial-state_part_in_r²SCAN_eV": 0.22, "final-state_part_in_r²SCAN_eV": -0.14}], "in_r²SCAN": {"bader_charge_without_and_with_the_hole_e": [-1.51, -1.37], "correction_for_the_hole's_images_already_included_eV": 0.0}}], "agreement_of_the_functionals": {"shifts_whose_sign_they_agree_on": 2, "shifts_whose_sign_they_disagree_on": 0, "other_shifts_within_0.1_eV_of_zero_in_one_or_more": 3, "their_mean_span": "0.13 eV, or 41% of the shifts' mean size"}, "clean_face's_top_atoms'_binding_energies_in_r²SCAN_eV": ["Ru bonded to 6 Al and 4 Ru, 0.0 Å deep: 278.53", "Ru bonded to 8 Al and 6 Ru, 2.1 Å deep: 278.81"], "structure": {"about": "In Å, with z along the outward normal. The atoms with lines are numbered, and the rest of the species and the slab's nearest atoms follow.", "cell_ang": [[11.907, 0.0, 0.0], [-5.954, 8.42, 0.0], [0.0, 0.0, 23.0]], "atoms": ["Si1 0.00 0.00 0.00", "O2 -1.20 0.42 -1.13", "C3 -0.32 0.98 1.55", "C4 -2.52 0.59 -0.60", "Ru5 -0.99 0.43 -3.45", "H 0.52 0.84 2.25", "H -1.23 0.69 2.08", "H -0.38 2.05 1.33", "C -0.11 -1.83 0.31", "H 0.13 -2.40 -0.59", "H 0.59 -2.13 1.09", "H -1.11 -2.12 0.63", "C 1.67 0.49 -0.66", "H 2.44 0.32 0.10", "H 1.71 1.54 -0.94", "H 1.97 -0.16 -1.51", "H -3.24 0.27 -1.37", "H -2.70 1.65 -0.37", "H -2.68 -0.02 0.29", "Ru 2.01 0.43 -3.51", "Ru -3.94 0.43 -3.57", "Al 0.51 2.54 -3.60", "Al -2.45 -1.70 -3.60", "Al -2.46 2.56 -3.60", "Al 0.51 -1.67 -3.61", "Al -2.44 0.43 -5.64", "Al 0.51 0.43 -5.62", "Al 3.50 -1.68 -3.57", "Ru -0.97 -1.66 -5.67", "Ru -0.97 2.53 -5.67", "Al -2.45 -5.88 -3.57", "Ru -0.96 -3.79 -3.57"]}, "run_times": ["the ground state of a slab in VASP, in PBEsol and then RPBE and then r²SCAN (82 atoms): 780 s on 16 vCPUs (AMD EPYC).", "a core hole of a slab in VASP, in PBEsol and then RPBE and then r²SCAN, 5 runs (82 atoms): 721 to 1,307 s each on 16 vCPUs (AMD EPYC, Intel Xeon)."]}